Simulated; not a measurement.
{"formula": "Rb2Co2PdS4", "space_group": "C2/m", "property": "effective masses", "method": {"name": "r²SCAN without spin–orbit coupling or phonons, as the bare bands' conductivity masses, averaged over each edge's carriers at 300 K", "program": "The DFT code and BoltzTraP2 26.3.1", "known_error": "We have no test on magnets or on bands as narrow as its holes', whose masses depend strongly on the functional, and whose real carriers often hop as small polarons."}, "notes": ["A carrier's mass is the harmonic mean over directions.", "The distance to the next band is the least at one k-point, among the states within 0.1 eV of the edge.", "The masses are averaged over magnetic domains.", "The moments are held in their order, which a real crystal may have lost at 300 K. Another order, even of nearly the same energy, can halve or double a heavy mass.", "Values are capped at 50 mₑ. A heavier mass is only rough, and the interpolation's noise can make it far too light.", "The remaining notes are on the crystal's structure and ground state.", "r²SCAN's large moments can open a gap in a chalcogenide or pnictide of Fe, Co or Ni that is really a metal, as FeSe is, though a real gap may also be over twice as wide.", "r²SCAN can choose the wrong magnetic order, or give one to a crystal that really has none."], "caution": "Some of these results are doubtful; see the notes after them.", "structure": {"cell": {"a": 6.11, "b": 13.912, "c": 5.702, "beta": 120.06}, "sites": [["Rb", "4g", 0, 0.3374, 0], ["Co", "2a", 0, 0, 0], ["Co", "2c", 0, 0, 0.5], ["Pd", "2d", 0, 0.5, 0.5], ["S", "8j", 0.153, 0.1067, 0.3313]], "relaxed_in": "r²SCAN", "starting_structure": "a calculated one from the Open Quantum Materials Database"}, "values": {"electron_mass_mₑ": 2.0, "electron_masses_by_direction_mₑ": {"at 7° from the normal to the bc plane": 1.2, "along b": 2.7, "at 7° from c": 3.8}, "electron_density_of_states_mass_mₑ": 3.2, "effective_density_of_conduction_states_at_300_K_per_cm3": 1.4e+20, "distance_to_the_next_conduction_band_of_its_spin_eV": 0.02, "hole_mass_mₑ": 15, "hole_masses_by_direction_mₑ": {"at 3° from c": 5.7, "at 3° from the normal to the bc plane": 43, "along b": "over 50"}, "hole_density_of_states_mass_mₑ": 12, "effective_density_of_valence_states_at_300_K_per_cm3": 1.1e+21, "distance_to_the_next_valence_band_of_its_spin_eV": 0.17}, "ground_state": {"method": "r²SCAN", "program": "dft", "energy_above_hull_meV_per_atom": 35, "magnetic_order": "antiferromagnetic", "kind_of_order_is_decided_in_this_method": false}, "notes_on_the_results": {"notes": ["Holes: 5.71 mₑ at 3° from c, 43.3 at 3° from the normal to the bc plane and 260 along b, with a harmonic mean of 14.9. Their density-of-states mass, with all bands and valleys, is 12.5 mₑ. At the edge's own wavevector, the next band of its spin lies 0.48 eV lower. Among the states within 0.1 eV of the edge, that vertical distance falls to about 0.17 eV.", "The gap of these bands, 0.88 eV, is well under HSE06's, 2.05, but HSE06 can overstate the gaps of such compounds, so either may be the nearer.", "The magnetic cell is twice as large as the crystal's primitive cell. That folds the bands, so the next band can be the same one, brought from another wavevector.", "The remaining notes are on the crystal's structure and ground state.", "The magnetic order is undecided, since the lowest states are too close to rank with confidence.", "The gap depends on the order: in r²SCAN and on the same k-points, another state, with a net moment of 2.0 μB per formula unit, has a gap that is 0.26 eV narrower."]}, "run_times": {"this_property": ["r²SCAN single point with band energies, 6 runs (18 atoms, 96 k-points, spin-polarised): from 22 s (bands at 1 k-point) to 2.4 min (bands at 320 k-points) on 16 vCPUs, summing to 9.2 min.", "BoltzTraP2, band interpolation and Boltzmann transport (18 atoms, 18 bands, 571 irreducible k-points): 8 s on 4 vCPUs (AMD EPYC).", "Together these used 2.5 vCPU-hours."]}}